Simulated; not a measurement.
{"formula": "Cu3(PO4)2·H2O", "space_group": "C2/c", "property": "refractive index and optical absorption", "method": {"name": "r²SCAN by independent particles, moved to HSE06's gap, without excitons, local fields, phonons or spin–orbit coupling", "program": "dft", "known_error": "We have no test on magnets, and in our tests on 54 other crystals with direct gaps over 1.2 eV, it missed the refractive index measured below the gap by 3% on average."}, "notes": ["The onsets share the error of HSE06's gap. In our tests on nine magnetic oxides of copper, HSE06's gap was always wider than the measured one, by 1.4 eV on average.", "The remaining notes are on the crystal's structure and ground state.", "r²SCAN can choose the wrong magnetic order, or give one to a crystal that really has none."], "caution": "Some of these results are doubtful; see the notes after them.", "structure": {"cell": {"a": 17.834, "b": 6.181, "c": 12.169, "beta": 104.38}, "sites": [["Cu", "8f", 0.0895, 0.1887, 0.3612], ["Cu", "8f", 0.1137, 0.4082, 0.6826], ["Cu", "8f", 0.2619, 0.4071, 0.0992], ["H", "8f", 0.0299, -0.0044, 0.136], ["H", "8f", 0.0466, 0.2357, 0.0951], ["P", "8f", 0.068, 0.3197, 0.9031], ["P", "8f", 0.2471, 0.1054, 0.6437], ["O", "8f", 0.0185, 0.261, 0.6256], ["O", "8f", 0.0213, 0.1534, 0.1468], ["O", "8f", 0.0829, 0.4929, 0.324], ["O", "8f", 0.0968, 0.3833, 0.0267], ["O", "8f", 0.1109, 0.1188, 0.8723], ["O", "8f", 0.1632, 0.1671, 0.6231], ["O", "8f", 0.2039, 0.2062, 0.3892], ["O", "8f", 0.2151, 0.4471, 0.2293], ["O", "8f", 0.2446, 0.4036, 0.9273]], "relaxed_in": "r²SCAN", "starting_structure": "a measured one from the Crystallography Open Database"}, "values": {"refractive_index_at_long_wavelengths": 1.79, "electronic_permittivity": 3.19, "refractive_index_at_589_nm": 1.83, "refractive_index_at_589_nm_by_polarisation": {"nearly perpendicular to the ab plane": 1.75, "at 8° from a": 1.85, "along b": 1.89}, "birefringence_at_long_wavelengths": 0.114, "birefringence_at_589_nm": 0.133, "abbe_number": 23, "onset_of_direct_absorption_at_1_per_μm_eV": 3.75, "onset_above_band_gap_eV": 0.02, "onset_of_direct_absorption_at_10_per_μm_eV": 4.19, "direct_absorption_at_589_nm_per_μm": 0, "efficiency_of_an_ideal_solar_cell_0.5_μm_thick_by_direct_absorption_percent": 0.4}, "ground_state": {"method": "r²SCAN", "program": "dft", "energy_above_hull_meV_per_atom": 1, "magnetic_order": "antiferromagnetic"}, "notes_on_the_results": {"notes": ["Every transition is moved up by 2.54 eV, which makes the least direct gap 3.73 eV, as in HSE06. That is also its band gap, to within 0.02 eV.", "The transition across r²SCAN's least direct gap is forbidden or nearly so: its Kane energy 2|p|²/m is under 0.01 eV. No transition at that point up to 3.0 eV higher has a mean Kane energy of 1 eV.", "Some polarisation reaches 1 per μm at 3.73 eV, and at 3.88 eV all of them do, a spread of 0.15 eV. The first polarisation lies at 52° from c and the last nearly perpendicular to the ac plane, 85° apart.", "Up to 11 eV, the mean ε₂, smoothed by 0.1 eV, has peaks of 2.1 at 4.6 eV and 1.1 at 6.7 eV.", "The shift exceeds the gap that it corrects, so the strength of the absorption near the edge is uncertain. Where that absorption is strong, the index is uncertain too, even at long wavelengths. In a magnet one shift for all transitions is crude, and those within an ion's own shell, which colour many such crystals, are missing. Its magnetic order, with its orbitals, has less symmetry than the given structure, and so adds to any difference between polarisations. Domains, or warmth, would average that part out. Local fields, which are strong in a molecule or a molecular ion, would lower the index most along its bonds, and can halve the birefringence.", "The remaining notes are on the crystal's structure and ground state.", "Without a U, the gap in r²SCAN of a compound with moments on an open d shell can be several times too narrow."]}, "run_times": {"this_property": ["HSE06 single point with band energies (128 atoms, 4 k-points, bands at 1 k-point, spin-polarised): 85 s on 32 vCPUs (AMD EPYC).", "r²SCAN single point with independent-particle optics (128 atoms, 36 k-points, 803 bands, k·p interpolation between the k-points, spin-polarised): 12 min on 16 vCPUs (AMD EPYC).", "r²SCAN single point with independent-particle optics (128 atoms, 36 k-points, 1 k-point for the optics, 152 empty bands, spin-polarised): 12 min on 16 vCPUs (AMD EPYC).", "Together these used 7.2 vCPU-hours."]}}